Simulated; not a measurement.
{"defect": "F in place of O", "place": "4.7 Å from the electrode's outer plane at interface 1, in the monoclinic HfO₂", "stack": "monoclinic HfO₂(010) between TiN(001) electrodes with 3.7 more O per nm²", "series": ["F in place of O, in a stack of monoclinic HfO₂(010) between TiN(001) electrodes with 3.7 more O per nm², by its depth"], "model": "The clean cell has 296 atoms and an area of 107 Å², with sides of 10.6 and 10.7 Å. It repeats the electrode and the oxide with no vacuum, so it's a shorted capacitor with two interfaces, whose outer planes of metal are 21.8 Å apart. The electrode is 5 atomic planes of rock-salt TiN(001). It's strained by +2.5% and −3.0% in the plane, to fit the oxide, which has r²SCAN's lattice. The oxide has 4 O atoms beyond its formula for each interface. From interface 1 to 2, its planes of 8 cations have 12, 16, 16, 16, 16, 16, 16 and 12 O atoms before, between and after them. The learned potential PET-MAD annealed its faces from 2200 K, with springs that kept the electrode whole and the layers from mixing. r²SCAN took the lowest of 3 such stacks, tried 14 local disturbances on it (none of the last round lowered it by over 0.06 eV), and relaxed its atoms and period. It is one model, and a real interface has many structures. ", "method": "Plane-wave PAW DFT, with waves that fade out about a cutoff of 510 eV and end at 561, a shifted 2×2×1 k-mesh and 0.2 eV of Gaussian smearing, extrapolated to none. The meta-GGA r²SCAN and the screened hybrid HSE06 each relaxed all the atoms, and the meta-GGA LAK is a single point on r²SCAN's structures. Each functional's last run had a search for lower electronic states, and a free spin unless a note says otherwise. A hybrid gives the oxide the widest gap of these, and is the least suited to the metal. The learned potential PET-MAD relaxed 26 starts at this site. r²SCAN relaxed 3 of the resulting forms, and then the lowest with its ions moved as for a higher and a lower charge. HSE06 began from r²SCAN's lowest, from any near rival of another charge, and with those moves if a level lay near the Fermi level. Before r²SCAN's lowest form was chosen, another learned potential relaxed 64 distortions of the best so far, and r²SCAN relaxed 1 of the new forms that it gave. The lattice is the clean stack's. Every formation energy includes r²SCAN's step to a 4×4×1 mesh, which is −0.02 eV. The oxide's band edges are its bulk's in the same functional, lined up by the potential at its inner atoms. The cell is neutral, so any charge on the defect comes from the electrodes, whose Fermi level sets it. Every value is for this cell's 9.4 × 10¹³ defects per cm², with no correction to a lone defect. Inside the oxide that density favours smaller charges, lowers a positive defect's levels and raises a negative one's. No value has vibrations or temperature.", "known_errors": "Against 10 measured barriers for electrons, in stacks with stoichiometric interfaces, HSE06 was 1.34 eV off on average (42% of their size), mostly too low. That failed our check, as it did no better between like cases than predicting no change. Against 8 measured barriers for electrons, in stacks with oxidised interfaces, HSE06 was 0.80 eV off on average (25% of their size), mostly too low. That failed our check, as it did no better between like cases than predicting no change. A defect's shift of the barrier had the measured sign in 9 of 9 cases in HSE06, as a median over sites, though 7 of those medians were under 0.1 eV. No formation energy or size of a shift was checked. Where this model's barriers differ from a real gate's, a defect inside the oxide can take another charge there, and its energy differs by about its charge times that. In r²SCAN, doubling the cell's area (at one k-point) lowered the formation energies of charged defects inside the oxide by 0.07 to 0.21 eV in HfO₂ (four cases, averaging 3.5% of their mean size) and by 0.4 to 0.5 eV in SiO₂ (three, 23%). It moved two in amorphous Al₂O₃ by −0.1 and +0.7 eV, the second of which had rebuilt the small cell's glass, and two at an interface by up to 0.06 eV. A harder search, from other random starts, agreed within 0.02 eV in 22 of 23 sampled cases, and lowered one O vacancy in a glass by 1.4 eV (23%). Both used only PET-MAD. Further starts from another learned potential lowered 5 of 50 cases by over 0.1 eV, by a median of 0.4 eV (19%) and up to 4.8, and the method says whether this case had those. No search annealed, so a lower form can still be missed, above all in a glass.", "notes": ["In HSE06 and r²SCAN the bonding also changed over 5 Å from the defect (N116–Hf130, Hf130–O149 and Hf129–O292), which is particular to this model, and the bands' shifts include that dipole. Atoms there moved by up to 0.8 Å, so in another cell the energy could differ by half an eV or more."], "conventions": "A formation energy exchanges atoms with F₂ molecules and O₂ molecules. Edges and peaks count from the Fermi level, and the near atoms' places from the defect, with z rising through the oxide from interface 1 to 2. The barrier runs from the Fermi level to the oxide's conduction edge, and HSE06's is for its own relaxed stack. The bands' shift fades towards a far electrode because the two are shorted. A peak is one in the density of Kohn–Sham states on the oxide's atoms near the defect, between −5 and +2.8 eV, and isn't a charge transition level. An orbital of both spins that lay wholly on those atoms would count as two states. The defect's charge state counts from the clean site, and is inferred from the count of electrons, the spin and the electrode's gain of Bader electrons, where those agree. Other charge states are given if they were found within 0.7 eV in r²SCAN, or 0.35 in HSE06. The electrode's gain is a tenth to four fifths of the charge, since the oxide's polarisation offsets part of it, and its outer layer can take part.", "the_site_in_the_clean_stack_in_r²SCAN": [{"atom": "O152", "bonds_angstrom": ["Hf 1.99", "Hf 2.10", "Hf 2.12"], "bader_charge": -1.33}], "formation_energy_eV": {"HSE06": -0.26, "LAK": -0.31, "r²SCAN": -0.38}, "inferred_charge_state": {"HSE06": "+1", "LAK": "+1", "r²SCAN": "+1"}, "electron_barrier_of_the_clean_interface_eV": {"HSE06": 1.87, "LAK": 1.81, "r²SCAN": 1.71}, "agreement_of_the_functionals": {"formation_energy": "the same sign in all, with a spread of 0.12 eV, or 38% of its mean size"}, "relaxed_structure": {"HSE06": {"bonds_angstrom": {"F297": {"Hf160": 2.06, "Hf156": 2.18}}, "new_bonds_between_host_atoms_angstrom": {"N98–Hf131": 2.75, "N116–Hf130": 2.28, "O122–Hf131": 2.46, "O126–Hf130": 2.28, "Hf135–O291": 2.21}, "broken_bonds_angstrom": {"Hf130–O141": 3.3, "Hf130–O149": 3.02, "Hf131–O143": 3.17}, "largest_move_of_a_host_atom_angstrom": {"within 5 Å": 0.98, "beyond": 0.73}, "near_atoms_angstrom": {"F297": [0.0, 0.0, 0.0], "Hf160": [0.13, 1.58, 1.3], "Hf156": [-1.54, -1.32, 0.81], "O141": [-0.11, -2.47, -0.16], "O164": [-1.48, 0.42, 2.0], "O140": [-2.54, 0.0, -0.43], "O139": [2.45, -0.54, -0.69], "O147": [1.38, 2.22, -0.29], "O144": [-1.21, 2.52, -0.27], "O175": [1.08, 0.41, 2.69], "Hf131": [1.95, 1.02, -1.97], "O122": [-0.34, 1.69, -2.57], "Hf135": [1.4, -2.27, -1.59], "O127": [1.28, -0.71, -2.83], "O171": [-0.25, -2.18, 2.43], "Hf132": [-2.42, 1.58, -1.79], "O145": [2.44, -2.94, 0.01]}}, "r²SCAN": {"bonds_angstrom": {"F297": {"Hf160": 2.09, "Hf156": 2.16}}, "new_bonds_between_host_atoms_angstrom": {"N102–Hf135": 2.82, "N116–Hf130": 2.26, "O122–Hf131": 2.49, "O126–Hf130": 2.22, "Hf129–O292": 2.5, "Hf132–O290": 2.51, "Hf135–O289": 2.4, "Hf135–O291": 2.16}, "broken_bonds_angstrom": {"Hf130–O141": 3.1, "Hf130–O149": 3.36, "Hf131–O143": 3.14, "Hf135–O139": 3.35}, "largest_move_of_a_host_atom_angstrom": {"within 5 Å": 1.45, "beyond": 0.77}}}, "other_minima_without_the_electronic_search": {"HSE06": [{"eV_higher": 0.07, "bonded_to": "two Hf"}], "r²SCAN": [{"eV_higher": 0.22, "bonded_to": "two Hf"}]}, "electrons": {"HSE06": {"oxide_edges_nearest_the_defect_in_the_clean_stack_eV": {"valence": -3.81, "conduction": 1.87}, "those_edges_as_the_layer_of_defects_shifts_them_eV": {"valence": -3.65, "conduction": 2.03}, "peaks_that_it_adds_in_that_gap": "none found", "bader_electrons_gained_by_the_electrode": 0.61, "bader_charges": {"F297": -0.8, "Hf160": 2.77, "Hf156": 2.8}, "their_changes_from_the_clean_stack": {"Hf160": -0.01, "Hf156": 0.02}, "spin_on_the_near_atoms_muB": 0.0, "shift_of_the_oxide's_bands_eV_by_distance_from_that_interface": {"5 Å": 0.16, "9 Å": 0.14, "12 Å": 0.11, "15 Å": 0.07, "18 Å": 0.04}}, "LAK": {"oxide_edges_nearest_the_defect_in_the_clean_stack_eV": {"valence": -2.99, "conduction": 1.81}, "those_edges_as_the_layer_of_defects_shifts_them_eV": {"valence": -2.71, "conduction": 2.1}, "peaks_that_it_adds_in_that_gap": "none found", "bader_electrons_gained_by_the_electrode": 0.69, "bader_charges": {"F297": -0.8, "Hf160": 2.78, "Hf156": 2.8}, "their_changes_from_the_clean_stack": {"Hf160": 0.0, "Hf156": 0.02}, "spin_on_the_near_atoms_muB": 0.0, "shift_of_the_oxide's_bands_eV_by_distance_from_that_interface": {"5 Å": 0.28, "9 Å": 0.26, "12 Å": 0.2, "15 Å": 0.14, "18 Å": 0.07}}, "r²SCAN": {"oxide_edges_nearest_the_defect_in_the_clean_stack_eV": {"valence": -2.87, "conduction": 1.71}, "those_edges_as_the_layer_of_defects_shifts_them_eV": {"valence": -2.6, "conduction": 1.99}, "peaks_that_it_adds_in_that_gap": "none found", "bader_electrons_gained_by_the_electrode": 0.68, "bader_charges": {"F297": -0.79, "Hf160": 2.73, "Hf156": 2.75}, "their_changes_from_the_clean_stack": {"Hf160": -0.01, "Hf156": 0.02}, "spin_on_the_near_atoms_muB": 0.0, "shift_of_the_oxide's_bands_eV_by_distance_from_that_interface": {"5 Å": 0.28, "9 Å": 0.26, "12 Å": 0.19, "15 Å": 0.14, "18 Å": 0.07}}}, "run_times": ["search of the defect's forms with the learned potential PET-MAD (296 atoms): 420 s on 16 vCPUs (AMD EPYC).", "relaxation with r²SCAN, 2 runs (296 atoms): 136 to 946 s each on 16 vCPUs (AMD EPYC, Intel Xeon 6975P-C).", "single point with r²SCAN, 6 runs (296 atoms): 256 to 2,441 s each on 32 vCPUs (AMD EPYC, Intel Xeon).", "relaxation with r²SCAN, 6 runs (296 atoms): 345 to 1,661 s each on 32 vCPUs (AMD EPYC, AMD EPYC 9755, Intel Xeon).", "relaxations with a learned potential, and not DFT (296 atoms): 10 s on one shared H100.", "single point with HSE06, 3 runs (296 atoms): 221 to 258 s each on one H100.", "relaxation with HSE06, 2 runs (296 atoms): 43 to 53 s each on one H100.", "single point with HSE06 (296 atoms): 195 s on one H200.", "relaxation with HSE06, 3 runs (296 atoms): 1,750 to 3,030 s each on 60 vCPUs (Intel Xeon).", "run in the DFT code that needed a larger machine, 2 runs (296 atoms): 4,040 to 4,243 s each on 60 vCPUs (AMD EPYC, Intel Xeon).", "single point with LAK, 4 runs (296 atoms): 731 to 1,553 s each on 32 vCPUs (AMD EPYC, Intel Xeon)."]}